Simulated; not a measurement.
{"formula": "DyPSeS3", "space_group": "P-1", "property": "relaxed structure and formation energy", "method": {"name": "r²SCAN+rVV10", "program": "our DFT code", "known_error": "On layered crystals in our tests, it missed measured formation enthalpies by 0.08 eV per atom and volumes by 1.9% on average. Its competing phases and elements may have used any of our builds. Put on one zero, their energies agreed within 0.13 meV per atom in nine of ten, but about one magnetic run in fifty ended in another state."}, "notes": ["A learned potential took the relaxation's first steps, and DFT finished it. No distortion of lower symmetry was looked for, except any that an order of spins or orbitals brings, so the crystal may be unstable against one.", "The hull is built from a list of measured and predicted phases of these elements, in the same method. Most of those were relaxed by a learned potential and then loosely by DFT, which in a few left the potential's cell as it was.", "A label such as S1 counts that element's sites, in the structure's order.", "Our list of phases has no other structure of this formula, so none was compared.", "Dy is calculated as trivalent, with its 4f electrons held in the core, so their moment and levels are left out. Its PAW file is pslibrary's, regenerated with an added f projector that was set by agreement with VASP.", "Holding 4f in the core leaves false steps in formation energy from one lanthanide to the next. The energy above the hull mostly cancels these steps. A frozen 4f shell overstates the lanthanides' contraction. In our r²SCAN tests against measured cells, insulators' volumes were typically 2% too large with Pr or Nd and 1 to 2% too small with Dy to Tm, against 0.5% too large with Y, La or Lu.", "The gap in r²SCAN+rVV10 is usually too narrow, but the 4f levels that are left out, above all Pr's and Tb's, can really lie inside a wide gap, and make the real one narrower still."], "structure": {"cell": {"a": 6.445, "b": 6.676, "c": 6.895, "alpha": 85.75, "beta": 87.97, "gamma": 82.94}, "sites": [["Dy", "2i", 0.2099, 0.2005, 0.0648], ["P", "2i", 0.305, 0.7676, 0.7965], ["Se", "2i", 0.1131, 0.5225, 0.7507], ["S", "2i", 0.0916, 0.0202, 0.7403], ["S", "2i", 0.3838, 0.7725, 0.0845], ["S", "2i", 0.4387, 0.2488, 0.3764]], "relaxed_in": "r²SCAN+rVV10", "before_relaxation": {"source": "a calculated one from the Open Quantum Materials Database", "space_group": "P-1", "cell": {"a": 6.492, "b": 6.744, "c": 7.721, "alpha": 88.45, "beta": 87.25, "gamma": 82.49}, "sites": [["Dy", "2i", 0.2067, 0.2023, 0.057], ["P", "2i", 0.3108, 0.761, 0.8156], ["Se", "2i", 0.124, 0.5112, 0.7759], ["S", "2i", 0.0937, 0.0071, 0.7645], ["S", "2i", 0.3826, 0.7812, 0.0733], ["S", "2i", 0.429, 0.2574, 0.3377]]}}, "values": {"formation_energy_eV_per_atom": -1.16, "energy_above_hull_meV_per_atom": 14, "band_gap_eV": 2.04, "gap_is_direct": false, "least_direct_gap_eV": 2.28, "density_g_per_cm3": 4.17, "volume_Å3_per_atom": 24.46, "magnetic_order_without_4f_moments": "none", "dimensions_of_bonding": 2, "is_polar": false, "nearest_neighbours_Å": {"P–S": 2.0, "P–Se": 2.22, "Dy–S": 2.71}, "neighbours": {"Dy": "5 S at 2.71 to 2.93 Å and 2 Se at 2.93 and 2.96 Å", "P": "3 S (1 at 2.00, 1 at 2.06 and 1 at 2.07 Å) and 1 Se at 2.22 Å", "Se": "1 P at 2.22 Å and 2 Dy at 2.93 and 2.96 Å", "S1": "1 P at 2.06 Å and 2 Dy at 2.79 and 2.82 Å", "S2": "1 P at 2.07 Å and 2 Dy at 2.80 and 2.93 Å", "S3": "1 P at 2.00 Å and 1 Dy at 2.71 Å"}, "lowest_mixture_of_other_formulas": [{"formula": "DyPS4", "space_group": "I4_1/acd", "share_of_atoms": 0.75, "formation_energy_eV_per_atom": -1.237, "structure_is_from": "the Materials Project"}, {"formula": "DyPSe4", "space_group": "P-1", "share_of_atoms": 0.25, "formation_energy_eV_per_atom": -0.988, "structure_is_from": "OQMD"}], "energy_above_that_mixture_meV_per_atom": 14}, "notes_on_the_results": {"notes": ["Through its 2 Se and 5 S, Dy shares edges with 3 Dy and 3 P, and a corner with 1 P. Through its 1 Se and 3 S, P shares edges with 3 Dy, and a corner with 1 Dy.", "The strongest bonds, judged by their lengths, form layers, and the shortest contact between those is S–S at 3.60 Å.", "The formation energy is relative to hcp Dy (taken without spin, though weak 5d moments would lower that metal by about 20 meV per atom in r²SCAN with 4f frozen), black P (measured enthalpies usually start from red P or else from white P, which lies higher), trigonal Se and orthorhombic S₈.", "No moments survive from a start with parallel spins.", "The band gap is indirect, from the zone-boundary point k = (0.5, 0, 0) to a point near k = (0.11, 0.02, 0.3). The least direct gap lies at a point near k = (−0.37, 0.01, 0.18). Here k is in the reciprocal axes of the conventional cell."]}, "run_times": {"relaxation_and_ground_state": ["The learned potential PET-OMat, first guess at the structure, which DFT may not use (12 atoms): 10 s on 4 vCPUs (AMD EPYC).", "Our DFT code, r²SCAN+rVV10 single point (12 atoms, 32 k-points, spin-polarised): 11 s on 16 vCPUs (Intel Xeon).", "Our DFT code, r²SCAN+rVV10 relaxation, 3 runs (12 atoms): from 12 s (36 k-points, 2 steps) to 22 s (144 k-points, 2 steps) on 16 vCPUs (Intel Xeon), summing to 55 s.", "Our DFT code, r²SCAN+rVV10 single point with band energies, 3 runs (12 atoms, 36 k-points): from 9 s (bands at 126 k-points) to 10 s (bands at 95 k-points) on 16 vCPUs (Intel Xeon), summing to 28 s.", "Together these used 26 vCPU-minutes."]}}